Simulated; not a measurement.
{"material": "amorphous HfSiO₄", "defect": "Ga in place of Si", "method": "These results are calculated by density functional theory, in the hybrid HSE06 unless a key names another functional. The film is modelled by 6 periodic cells, with no surface, which were chosen from 8 for a low energy, a wide gap and few dangling bonds. First the learned potential PET-MAD-S 1.6 quenched them from the melt at about 70 K/ps, with springs to keep hot anions from pairing. r²SCAN then aged each by keeping whichever of over 100 local disturbances lowered it, and r²SCAN+rVV10 relaxed it to zero stress. Plain r²SCAN then relaxed its atoms once more. Each site is a random Si atom of a cell. The film only relaxes about the defect, and isn't melted or annealed with it, so an impurity that was there during growth may be bonded otherwise. Our plane-wave PAW DFT code relaxed each charge at fixed volume and spin, first in r²SCAN (500 eV) from distorted starts and from the neighbouring charges' structures, and then in HSE06 (450 eV) from the best of those, at Γ. Spin–orbit coupling and zero-point motion are left out. Charged cells have Kumagai and Oba's correction, and vertical levels that of Gake et al., both in our own code, with the film's dielectric constants from perturbation theory in r²SCAN, at Γ in one to three of its cells.", "known_error": "In our tests, mostly on vacancies, H and main-group guests in oxides and nitrides, a site's thermodynamic level in HSE06 moved by 0.05 eV in VASP at the same structures (root mean square), by 0.2 in a cell four times as large, and by 0.2 with 60% more starts, which moved a mean of six sites by 0.1. Most hardly moved, and a few by 1 eV or more. Those starts moved HSE06's vertical levels by 0.4 eV, and formation energies in both HSE06 and r²SCAN by 0.2, apart from two sites in Si₃N₄. Where we compared them, HSE06's gaps of such cells lay from about 1.5 eV under measured ones (SiO₂ and AlN) to about 1 over (Nb₂O₅), so whether a level near an edge is in a real film's gap isn't settled.", "check_against_measurements": "In HSE06, eleven vertical levels in amorphous oxides were 0.9 eV from measured absorption, photoemission and detrapping energies (root mean square), which misses our bar of 0.6, though an absorption also has the attraction that these leave out. The error in a change was 1.2 eV, against 2.1 for predicting none. HSE06's thermodynamic levels in two silicate glasses failed against redox potentials in melts: under 80% of pairs were in order, and changes were worse than predicting none. A melt compensates each charge and these cells don't, and the errors follow the defect's charge, by about 1 eV for each unit.", "definitions": "A level is the Fermi level at which two relaxed charges are equal in energy, whatever barrier lies between them. A vertical level keeps the atoms of its first charge, and has no attraction between electron and hole. Each method's edges are its own highest filled and lowest empty levels of the same cell with nothing added. They can be tail states, and they and the film's own traps can lie on the miscoordinated atoms that a fast quench leaves. U is the level at which a charge gains an electron less that at which it loses one. It is given only at sites where every carrier is on or beside the defect, and the spin on the Ga changes in both steps with no bond between anions made or broken, so its mean needn't be the difference of the mean levels. A carrier counts as spread if under about half of it lies in a sphere of 15 atoms' volume. So small a cell can't hold a shallow, hydrogen-like state. A state with no unpaired electron is spin-restricted. Each method has its own state of each charge, which is the lowest that it found, except that one with a spread carrier has to be 0.7 eV lower to count, and one with a carrier trapped elsewhere 0.5 eV. Charges that weren't tried can be lower, as the film itself can trap further carriers. A bond is any contact within 0.45 Å of the covalent radii's sum that no third atom bridges at over 80°. Formation energies have the Fermi level at the method's own valence edge, and exchange atoms with α-Ga and Si. They leave out what the glass itself gained, where undoing the defect shows a gain. If the Ga held all the change, its formal valence would be the charge plus 4. An atom's spin or share is that in its Voronoi cell.", "charges_tried": ["0", "−1", "−2", "−3"], "site": "4 of 6", "place_angstrom": [4.22, 3.85, 3.33], "bonds_of_the_Si_that_was_there_in_r2scan": "O at 1.62, O at 1.62, O at 1.63, O at 1.65 Å", "the_host_cells_atoms_by_number_of_bonds_in_r2scan": {"Hf": {"5": 4, "6": 9, "7": 5}, "O": {"2": 37, "3": 33, "4": 2}, "Si": {"4": 18}}, "structure_before_relaxing_made_from_the_r2scan_host": {"lattice_angstrom": [[11.671, 0.136, -0.065], [0.136, 11.793, 0.113], [-0.066, 0.114, 11.023]], "positions_angstrom": {"Hf1": [11.41, 11.2, 8.56], "Hf2": [4.65, 9.94, 5.41], "Hf3": [6.62, 8.73, 2.95], "Hf4": [5.67, 0.86, 3.98], "Hf5": [9.27, 8.8, 1.05], "Hf6": [10.23, 3.2, 1.16], "Hf7": [3.83, 8.27, 1.97], "Hf8": [5.29, 6.45, 5.55], "Hf9": [5.61, 5.52, 9.22], "Hf10": [6.31, 8.98, 8.08], "Hf11": [10.28, 2.3, 8.36], "Hf12": [6.39, 11.01, 0.47], "Hf13": [8.24, 10.66, 5.15], "Hf14": [5.71, 2.35, 0.66], "Hf15": [7.97, 11.83, 8.65], "Hf16": [9.15, 7.39, 5.7], "Hf17": [7.79, 4.68, 6.71], "Hf18": [9.25, 2.15, 4.93], "O19": [7.54, 10.64, 6.95], "O20": [0.67, 1.09, 8.43], "O21": [11.48, 3.58, 7.49], "O22": [1.17, 6.86, 9.68], "O23": [1.81, 2.32, 6.34], "O24": [0.93, 4.69, 5.54], "O25": [10.71, 7.82, 8.32], "O26": [3.38, 10.98, 4.02], "O27": [9.76, 3.53, 10.1], "O28": [8.96, 8.13, 10.3], "O29": [9.8, 1.26, 1.34], "O30": [9.29, 5.88, 3.7], "O31": [0.27, 10.84, 6.74], "O32": [4.72, 10.29, 7.57], "O33": [9.98, 5.2, 1.3], "O34": [6.14, 0.87, 2.03], "O35": [3.28, 0.73, 7.89], "O36": [2.2, 9.01, 2.75], "O37": [5.1, 0.8, 10.74], "O38": [0.75, 9.47, 9.25], "O39": [7.55, 3.04, 0.27], "O40": [1.28, 7.79, 7.23], "O41": [2.63, 3.85, 2.88], "O42": [7.49, 4.55, 8.91], "O43": [5.82, 8.44, 6.19], "O44": [0.48, 3.04, 1.47], "O45": [7.77, 3.82, 4.8], "O46": [8.24, 8.19, 7.69], "O47": [6.71, 10.28, 9.63], "O48": [8.19, 11.91, 10.83], "O49": [2.85, 3.02, 0.34], "O50": [10.01, 11.86, 4.85], "O51": [3.21, 7.4, 0.32], "O52": [4.95, 3.49, 9.88], "O53": [6.02, 0.78, 8.04], "O54": [11.15, 2.63, 5.03], "O55": [9.58, 10.19, 8.83], "O56": [1.72, 5.28, 0.78], "O57": [2.62, 9.2, 5.48], "O58": [9.0, 2.96, 6.75], "O59": [11.02, 7.04, 5.2], "O60": [4.76, 8.36, 3.94], "O61": [8.16, 2.05, 8.95], "O62": [5.77, 5.23, 7.15], "O63": [3.35, 5.34, 9.81], "O64": [4.64, 2.51, 4.15], "O65": [10.49, 0.72, 9.95], "O66": [5.55, 7.44, 8.97], "O67": [5.17, 9.63, 1.46], "O68": [9.67, 0.57, 7.51], "O69": [6.45, 5.68, 0.0], "O70": [5.45, 6.95, 2.13], "O71": [7.2, 4.95, 2.42], "O72": [1.85, 6.92, 4.72], "O73": [10.32, 10.45, 0.78], "O74": [4.59, 5.15, 4.21], "O75": [0.56, 10.4, 4.23], "O76": [7.75, 9.99, 1.79], "O77": [9.26, 3.27, 3.03], "O78": [0.17, 5.55, 3.18], "O79": [9.28, 5.81, 6.89], "O80": [6.27, 10.54, 4.17], "O81": [7.31, 6.32, 5.37], "O82": [7.77, 7.42, 1.72], "O83": [2.49, 3.04, 8.75], "O84": [10.49, 7.73, 2.14], "O85": [10.0, 9.55, 5.61], "O86": [8.04, 8.71, 4.37], "O87": [7.51, 0.94, 4.7], "O88": [4.97, 3.69, 1.9], "O89": [4.8, 0.22, 5.76], "O90": [3.67, 6.99, 6.59], "Si91": [9.37, 8.56, 8.81], "Si92": [6.72, 6.18, 1.47], "Si93": [3.33, 3.66, 9.94], "Si94": [0.61, 7.98, 8.66], "Si95": [10.43, 6.18, 2.49], "Si96": [9.82, 11.92, 0.34], "Si97": [11.12, 10.73, 5.34], "Si98": [4.7, 0.16, 7.4], "Si99": [2.11, 9.98, 4.02], "Si100": [0.49, 3.26, 6.1], "Si101": [2.05, 1.76, 7.84], "Si102": [0.53, 5.99, 4.7], "Si103": [2.3, 6.34, 10.68], "Si104": [8.12, 3.38, 9.85], "Si105": [1.89, 3.8, 1.45], "Si106": [8.33, 4.56, 3.47], "Si107": [2.34, 7.66, 6.06], "Ga108": [4.22, 3.85, 3.33]}}, "gap_in_hse06_ev": 5.93, "gap_in_r2scan_ev": 4.77, "levels": [{"charges": "0/−1", "above_valence_edge_in_hse06_ev": 1.27, "below_conduction_edge_in_hse06_ev": 4.66, "above_valence_edge_in_r2scan_ev": 0.43, "notes_on_hse06": ["Here the spin changes on the atoms beside the Ga, and hardly on the Ga itself."]}, {"charges": "−1/−2", "above_valence_edge_in_hse06_ev": 5.47, "below_conduction_edge_in_hse06_ev": 0.47, "above_valence_edge_in_r2scan_ev": 4.86, "notes_on_hse06": ["Here a carrier lies mainly on the film's atoms beyond the defect's first neighbours at charge −2, in a trap that the film has anyway or that the defect made."]}, {"charges": "−2/−3", "above_valence_edge_in_hse06_ev": 4.79, "below_conduction_edge_in_hse06_ev": 1.15, "above_valence_edge_in_r2scan_ev": 3.53, "notes_on_hse06": ["Here a carrier lies mainly on the film's atoms beyond the defect's first neighbours at charge −2, in a trap that the film has anyway or that the defect made."]}, {"charges": "−1/−3", "above_valence_edge_in_hse06_ev": 5.13, "below_conduction_edge_in_hse06_ev": 0.81, "above_valence_edge_in_r2scan_ev": 4.2}], "vertical_levels": [{"from_charge": "0", "to_charge": "−1", "above_valence_edge_in_hse06_ev": 3.25, "below_conduction_edge_in_hse06_ev": 2.69}, {"from_charge": "−3", "to_charge": "−2", "above_valence_edge_in_hse06_ev": 2.45, "below_conduction_edge_in_hse06_ev": 3.49}], "states_in_hse06": [{"charge": "0", "unpaired_electrons": 1, "carriers": "on or beside the defect", "lowest_of_the_charges_tried_at_fermi_levels": "below 1.27 eV", "formation_energy_in_r2scan_ev": 5.24, "bonds_of_the_added_Ga": "O at 1.76, O at 1.80, O at 1.87, O at 1.94 Å", "atoms_with_most_spin": [{"atom": "O64", "spin": 0.88, "from_the_added_atom_angstrom": 1.9, "bonds": "Ga at 1.94, Hf at 2.19 Å"}], "other_minima": [{"uncorrected_energy_over_this_in_hse06_ev": 0.06, "unpaired_electrons": 1, "carriers": "some trapped elsewhere in the film"}, {"uncorrected_energy_over_this_in_hse06_ev": 0.53, "unpaired_electrons": 1}], "unpaired_electrons_tried_in_either_method": [1], "starts": {"HSE06": 3, "r²SCAN": 12}, "largest_force_ev_per_angstrom": 0.039, "relaxed_positions_of_atoms_that_moved_over_0.15_angstrom": {"Hf2": [4.6, 10.06, 5.29], "Hf4": [5.77, 1.02, 3.86], "Hf8": [5.31, 6.46, 5.8], "Hf14": [5.56, 2.21, 0.73], "O23": [1.85, 2.49, 6.45], "O24": [0.85, 4.79, 5.66], "O26": [3.24, 11.06, 4.02], "O27": [9.7, 3.45, 10.22], "O32": [4.73, 10.41, 7.44], "O34": [6.29, 0.64, 1.89], "O39": [7.37, 2.95, 0.29], "O44": [0.61, 2.9, 1.32], "O49": [3.21, 3.08, 0.51], "O60": [4.7, 8.6, 3.8], "O64": [4.97, 2.65, 5.1], "O66": [5.66, 7.42, 8.84], "O69": [6.34, 5.68, 0.1], "O74": [4.64, 5.36, 4.38], "O83": [2.41, 2.97, 8.99], "O88": [5.09, 2.65, 2.65], "O89": [4.78, 0.34, 5.61], "Si98": [4.73, 0.27, 7.27], "Ga108": [4.11, 3.78, 3.78]}}, {"charge": "−1", "unpaired_electrons": 0, "lowest_of_the_charges_tried_at_fermi_levels": "above 1.27 eV and below 5.13 eV", "formation_energy_in_r2scan_ev": 5.67, "correction_included_in_hse06_ev": 0.07, "bonds_of_the_added_Ga": "O at 1.76, O at 1.79, O at 1.86, O at 1.90 Å", "unpaired_electrons_tried_in_either_method": [0], "starts": {"HSE06": 2, "r²SCAN": 14}, "largest_force_ev_per_angstrom": 0.038, "relaxed_positions_of_atoms_that_moved_over_0.15_angstrom": {"Hf3": [6.7, 8.63, 2.85], "Hf4": [5.81, 0.83, 3.83], "Hf5": [9.23, 8.65, 1.03], "Hf8": [5.31, 6.43, 5.74], "Hf14": [5.5, 2.3, 0.89], "O24": [0.86, 4.78, 5.68], "O27": [9.64, 3.45, 10.22], "O32": [4.75, 10.39, 7.39], "O34": [6.4, 0.68, 1.91], "O37": [4.99, 0.84, 10.85], "O39": [7.33, 2.95, 0.32], "O41": [2.4, 3.85, 2.81], "O44": [0.48, 2.81, 1.29], "O49": [3.02, 2.94, 0.4], "O51": [3.12, 7.24, 0.43], "O56": [1.56, 5.07, 0.53], "O60": [4.74, 8.47, 3.83], "O64": [4.89, 2.39, 2.98], "O74": [4.67, 5.16, 4.45], "O82": [7.89, 7.44, 1.91], "O84": [10.6, 7.63, 2.02], "O88": [4.93, 4.45, 1.48], "O89": [4.8, 0.4, 5.6], "Si92": [6.12, 5.61, 1.5], "Si98": [4.72, 0.25, 7.24], "Si104": [7.99, 3.31, 9.95], "Si105": [1.83, 3.68, 1.35], "Ga108": [4.14, 4.08, 3.17]}}, {"charge": "−2", "unpaired_electrons": 1, "carriers": "some trapped elsewhere in the film", "formation_energy_in_r2scan_ev": 10.53, "correction_included_in_hse06_ev": 0.56, "bonds_of_the_added_Ga": "O at 1.78, O at 1.82, O at 1.87, O at 1.90 Å", "atoms_with_most_spin": [{"atom": "Hf4", "spin": 0.43, "from_the_added_atom_angstrom": 3.8, "bonds": "O at 2.00, O at 2.03, O at 2.04, O at 2.12, O at 2.19 Å"}, {"atom": "Hf2", "spin": 0.22, "from_the_added_atom_angstrom": 6.1, "bonds": "O at 2.04, O at 2.06, O at 2.16, O at 2.21, O at 2.21, O at 2.23, O at 2.29 Å"}], "other_minima": [{"uncorrected_energy_over_this_in_hse06_ev": 0.58, "unpaired_electrons": 1, "carriers": "on or beside the defect"}], "unpaired_electrons_tried_in_either_method": [1], "starts": {"HSE06": 3, "r²SCAN": 22}, "largest_force_ev_per_angstrom": 0.044, "relaxed_positions_of_atoms_that_moved_over_0.15_angstrom": {"Hf2": [4.54, 10.35, 5.0], "Hf3": [6.6, 8.62, 3.13], "Hf4": [5.87, 0.94, 3.76], "Hf5": [8.93, 8.57, 1.02], "Hf6": [10.31, 3.06, 1.25], "Hf7": [3.75, 8.53, 1.62], "Hf8": [5.34, 6.43, 5.99], "Hf10": [6.25, 9.12, 7.73], "Hf12": [6.17, 11.1, 0.32], "Hf14": [5.56, 2.47, 0.9], "Hf17": [7.92, 4.68, 6.81], "O22": [1.19, 6.77, 9.39], "O23": [1.84, 2.46, 6.46], "O24": [0.8, 4.75, 5.6], "O26": [2.9, 11.2, 4.07], "O27": [9.76, 3.4, 10.24], "O28": [8.83, 8.06, 10.2], "O32": [4.74, 10.49, 7.19], "O33": [9.98, 5.03, 1.34], "O34": [6.34, 0.71, 1.83], "O36": [2.1, 9.13, 2.53], "O37": [5.0, 1.07, 10.76], "O40": [1.19, 7.97, 7.04], "O41": [2.54, 4.11, 2.79], "O42": [7.63, 4.58, 9.04], "O43": [5.69, 8.53, 5.77], "O44": [0.58, 2.88, 1.41], "O47": [6.58, 10.32, 9.39], "O48": [8.11, 11.82, 10.73], "O49": [3.13, 3.06, 0.45], "O51": [3.02, 7.32, 0.22], "O53": [6.03, 0.88, 7.91], "O56": [1.55, 5.09, 0.44], "O57": [2.69, 9.14, 5.25], "O60": [4.66, 9.16, 3.35], "O62": [5.86, 4.94, 7.27], "O64": [4.99, 2.58, 2.95], "O65": [10.49, 0.56, 10.02], "O66": [5.67, 7.33, 8.37], "O67": [4.62, 9.9, 0.6], "O69": [6.54, 6.06, -0.07], "O70": [5.27, 7.15, 2.15], "O73": [9.98, 10.28, 0.9], "O74": [4.78, 5.38, 4.49], "O75": [0.39, 10.08, 4.23], "O76": [7.28, 9.74, 1.62], "O80": [6.51, 10.63, 4.18], "O81": [7.37, 6.36, 5.61], "O82": [7.61, 7.22, 1.94], "O83": [2.5, 2.96, 8.93], "O84": [10.35, 7.61, 1.97], "O85": [10.01, 9.57, 5.82], "O86": [8.21, 8.72, 4.36], "O88": [5.08, 4.72, 1.44], "O89": [4.79, 0.63, 5.56], "O90": [3.55, 6.99, 6.69], "Si92": [6.32, 5.97, 1.55], "Si96": [9.7, 11.77, 0.35], "Si98": [4.73, 0.34, 7.17], "Si99": [1.96, 9.93, 3.91], "Si103": [2.23, 6.26, 10.49], "Ga108": [4.32, 4.35, 3.1]}}, {"charge": "−3", "unpaired_electrons": 0, "carriers": "on or beside the defect", "lowest_of_the_charges_tried_at_fermi_levels": "above 5.13 eV", "formation_energy_in_r2scan_ev": 14.07, "correction_included_in_hse06_ev": 1.1, "bonds_of_the_added_Ga": "O at 1.95, O at 2.06, O at 2.23 Å", "other_minima": [{"uncorrected_energy_over_this_in_hse06_ev": 1.05, "unpaired_electrons": 0, "carriers": "some trapped elsewhere in the film"}], "unpaired_electrons_tried_in_either_method": [0, 2], "starts": {"HSE06": 3, "r²SCAN": 43}, "largest_force_ev_per_angstrom": 0.018, "relaxed_positions_of_atoms_that_moved_over_0.15_angstrom": {"Hf1": [11.41, 11.25, 8.32], "Hf2": [4.55, 9.93, 5.29], "Hf3": [6.46, 8.62, 2.68], "Hf4": [5.54, 0.9, 3.71], "Hf6": [10.44, 3.07, 1.27], "Hf7": [3.46, 6.71, 2.97], "Hf8": [5.39, 6.61, 5.72], "Hf12": [6.55, 11.07, 0.55], "Hf13": [8.1, 10.64, 4.95], "Hf14": [5.36, 2.2, 0.83], "Hf18": [9.17, 2.02, 5.07], "O20": [0.7, 1.09, 8.27], "O21": [11.43, 3.63, 7.63], "O22": [1.37, 7.27, 10.0], "O23": [1.83, 2.6, 6.41], "O24": [0.39, 4.63, 5.46], "O25": [10.75, 7.82, 8.66], "O26": [3.14, 10.6, 3.96], "O27": [9.68, 3.41, 10.28], "O28": [8.71, 8.33, 10.23], "O29": [9.99, 1.16, 1.22], "O30": [9.48, 5.84, 3.7], "O31": [0.21, 10.89, 6.49], "O32": [4.72, 10.41, 7.42], "O33": [10.2, 5.07, 1.34], "O34": [6.52, 0.82, 1.91], "O35": [3.33, 0.9, 7.79], "O36": [2.16, 8.26, 3.07], "O38": [0.86, 9.61, 8.98], "O39": [7.26, 2.94, 0.28], "O40": [1.24, 7.46, 7.42], "O41": [2.75, 4.51, 2.72], "O44": [0.7, 2.89, 1.7], "O45": [7.97, 3.85, 4.83], "O47": [6.71, 10.44, 9.48], "O48": [8.34, 11.81, 10.69], "O49": [3.07, 3.09, 0.43], "O50": [9.95, 11.77, 4.64], "O51": [3.18, 6.81, 0.98], "O53": [6.02, 0.89, 7.77], "O54": [11.11, 2.35, 5.29], "O55": [9.65, 10.23, 8.66], "O56": [1.4, 4.99, 0.42], "O57": [2.49, 8.98, 5.64], "O59": [11.07, 7.27, 5.15], "O60": [4.7, 8.12, 4.1], "O64": [4.23, 1.65, 2.46], "O65": [10.59, 0.7, 9.82], "O66": [5.71, 7.46, 8.89], "O67": [5.46, 9.63, 1.3], "O68": [9.62, 0.67, 7.37], "O70": [5.46, 6.71, 2.28], "O71": [7.49, 4.9, 2.39], "O72": [1.98, 6.55, 5.03], "O73": [10.45, 10.35, 0.64], "O74": [4.45, 5.48, 4.38], "O75": [0.44, 10.02, 4.1], "O76": [7.91, 10.1, 1.95], "O77": [9.46, 3.16, 3.1], "O78": [0.34, 5.77, 3.15], "O80": [6.08, 10.58, 4.08], "O83": [2.37, 3.05, 8.91], "O84": [10.55, 7.7, 1.97], "O86": [7.88, 8.7, 4.35], "O88": [5.21, 4.13, 1.84], "O89": [4.59, 0.32, 5.53], "O90": [3.75, 6.97, 6.87], "Si92": [6.19, 5.42, 1.6], "Si94": [0.65, 8.03, 8.8], "Si96": [9.95, 11.8, 0.22], "Si97": [11.03, 10.63, 5.15], "Si98": [4.68, 0.26, 7.18], "Si99": [1.98, 9.5, 4.05], "Si100": [0.33, 3.24, 6.21], "Si103": [2.28, 6.28, 10.85], "Si104": [8.02, 3.32, 9.99], "Si106": [8.55, 4.5, 3.47], "Si107": [2.38, 7.48, 6.31], "Ga108": [4.54, 3.65, 3.72]}}]}